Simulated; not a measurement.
{"formula": "LuBi2O4I", "space_group": "P4/mmm", "property": "Seebeck coefficient against doping and temperature", "of": {"carriers": "holes"}, "method": {"name": "Boltzmann equation at a constant relaxation time, on HSE06's bands with spin–orbit coupling, as our own script fitted them to its levels and r²SCAN's", "program": "The DFT code and BoltzTraP2 26.3.1", "known_error": "In our only tests with gaps over 1 eV in r²SCAN, on three oxides and TiCoSb, whose gaps reach 2.2 eV, it fell short of all 14 measured coefficients, typically by a third."}, "notes": ["BoltzTraP2 interpolated the bands from 255 k-points that symmetry leaves distinct, and misses further points near the edges by about 1 meV.", "Each mass is that of one parabolic band with as many holes and the same conductivity or Seebeck coefficient.", "While one sign of carrier conducts, the coefficient depends on how the relaxation time changes with energy, and not on its length. The second set of values has scattering in proportion to the density of states, which in doped crystals missed measurements by more, nearly always falling short, and sometimes had the wrong sign.", "The highest power factor is sought among the dopings of 10¹⁷ to 10²¹ per cm³ that give the coefficient the carriers' own sign, and leave the Fermi level within 0.5 eV of the gap.", "Doping only moves the Fermi level in the static crystal's bands, which is crude at 10²¹ per cm³. Phonon drag and polarons are left out, and whether the crystal can be so doped or so heated isn't calculated.", "The remaining notes are on the crystal's structure and ground state.", "The gap in r²SCAN is typically 20 to 30% too narrow, by our tests.", "With spin–orbit coupling a gap in r²SCAN is usually too narrow, so it needn't be nearer the real one than the gap without."], "caution": "Some of these results are doubtful; see the notes after them.", "structure": {"cell": {"a": 3.879, "c": 9.668}, "sites": [["Lu", "1a", 0, 0, 0], ["Bi", "2h", 0.5, 0.5, 0.2528], ["O", "4i", 0, 0.5, 0.1384], ["I", "1b", 0, 0, 0.5]], "relaxed_in": "r²SCAN", "starting_structure": "a measured one from the Crystallography Open Database"}, "values": {"net_doping_per_cm3": [1e+18, 1e+19, 1e+20, 1e+21], "seebeck_coefficient_microvolt_per_K": {"300 K": [605, 407, 210, 47], "600 K": [671, 473, 275, 97], "900 K": [716, 517, 320, 136]}, "seebeck_coefficient_with_scattering_by_density_of_states_microvolt_per_K": {"300 K": [590, 391, 194, 21], "600 K": [644, 446, 248, 57], "900 K": [681, 483, 285, 97]}, "seebeck_coefficient_by_axis_microvolt_per_K": {"a": {"300 K": [605, 407, 209, 46], "600 K": [670, 472, 274, 94], "900 K": [713, 514, 317, 131]}, "c": {"300 K": [662, 468, 296, 192], "600 K": [912, 714, 515, 289], "900 K": [922, 723, 522, 293]}}, "conductivity_over_relaxation_time_1e18_per_ohm_m_s": {"300 K": [0.04, 0.4, 4.0, 31], "600 K": [0.035, 0.35, 3.5, 29], "900 K": [0.031, 0.31, 3.0, 26]}, "conductivity_over_relaxation_time_by_axis_1e18_per_ohm_m_s": {"a": {"300 K": [0.06, 0.6, 5.9, 47], "600 K": [0.053, 0.53, 5.2, 42], "900 K": [0.045, 0.45, 4.5, 38]}, "c": {"300 K": [0.00014, 0.0014, 0.014, 0.49], "600 K": [0.00047, 0.0048, 0.052, 1.2], "900 K": [0.0012, 0.012, 0.13, 2.0]}}, "fermi_level_below_the_valence_band_top_eV": {"300 K": [-0.13, -0.07, 0.0, 0.14], "600 K": [-0.3, -0.18, -0.06, 0.12], "900 K": [-0.49, -0.31, -0.13, 0.1]}, "conductivity_mass_in_electron_masses": {"300 K": [0.7, 0.7, 0.71, 0.9], "600 K": [0.8, 0.8, 0.81, 0.98], "900 K": [0.92, 0.92, 0.93, 1.1]}, "seebeck_mass_in_electron_masses": {"300 K": [2.4, 2.4, 2.2, 1.6], "600 K": [2.0, 2.0, 1.9, 1.7], "900 K": [1.9, 1.9, 1.8, 1.8]}, "highest_power_factor_over_relaxation_time_1e10_W_per_m_K2_s": {"300 K": 18, "600 K": 34, "900 K": 50}, "doping_at_that_power_factor_per_cm3": {"300 K": 2e+20, "600 K": 4e+20, "900 K": 6e+20}, "seebeck_coefficient_at_that_power_factor_microvolt_per_K": {"300 K": 171, "600 K": 170, "900 K": 169}, "gap_of_these_bands_eV": 1.78}, "ground_state": {"method": "r²SCAN", "program": "dft", "energy_above_hull_meV_per_atom": 0, "magnetic_order": "none"}, "notes_on_the_results": {"notes": ["The bands are r²SCAN's, corrected by a fit to HSE06's own levels at 41 k-points. Near the edges the fit misses a point that is left out of it by about 3 meV, on average.", "The bands have a gap of 1.78 eV, against a gap of 1.38 eV in r²SCAN with spin–orbit coupling.", "Within 0.3 eV of their top, the valence bands have maxima at R (2 valleys) and at Z (one valley, 0.24 eV lower). Valleys with a barrier of under 15 meV between them count as one.", "The values without an axis are for grains of all orientations side by side. It can conduct under 5% as well along c as it does at best, so the coefficient there is of little use."]}, "run_times": {"this_property": ["r²SCAN+SOC single point with band energies, 3 runs (8 atoms, 72 k-points): from 12 s (bands at 40 k-points) to 48 s (bands at 146 k-points) on 16 vCPUs (Intel Xeon), summing to 93 s.", "r²SCAN+SOC single point with band energies, 2 runs (8 atoms, 72 k-points): 16 s (bands at 3 k-points) and 23 s (bands at 10 k-points) on 4 vCPUs (Intel Xeon).", "Gaussian-process model of a hybrid's correction to the bands, 3 runs: 1 s each on 4 vCPUs (AMD EPYC), summing to 3 s.", "HSE06+SOC single point with band energies, 2 runs (8 atoms, 36 k-points, light settings): 43 s (bands at 13 k-points) and 71 s (bands at 18 k-points) on 16 vCPUs (Intel Xeon).", "BoltzTraP2, band interpolation and Boltzmann transport (8 atoms, 4 bands, 255 irreducible k-points): 3 s on 4 vCPUs (AMD EPYC).", "BoltzTraP2, band interpolation and search for valleys (8 atoms, 4 bands, 255 irreducible k-points): 2 s on 4 vCPUs (AMD EPYC).", "Together these used 58 vCPU-minutes."]}}